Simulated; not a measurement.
{"formula": "Sr2LaFe3O9", "space_group": "P-3m1", "property": "band gap", "method": {"name": "HSE06, without phonons or spin–orbit coupling", "program": "dft", "known_error": "In our tests on 44 magnetic insulators of 3d metals, HSE06 missed the measured gap, mostly an edge of absorption, by 0.7 eV on average, and was usually too wide."}, "notes": ["Whether the gap is direct is judged in the zone of the magnetic cell, which is twice as large as the crystal's primitive cell and folds its bands.", "HSE06 can hold up moments and open a false gap in a compound that is really a metal, as many with one d electron or a mixed valence are.", "The remaining notes are on the crystal's structure and ground state.", "r²SCAN+U can choose the wrong magnetic order, or give one to a crystal that really has none."], "caution": "The crystal's structure or ground state is in some doubt; see the notes after the results.", "values": {"band_gap_eV": 0.64, "gap_type": "indirect", "least_direct_gap_eV": 0.67, "sizes_of_the_largest_moments_within_atomic_spheres_μB": {"Fe": 3.79}}, "measured": ["Measured on LaSr2Fe3O9 (phase not stated): ordered moment 2.8 μB (for Fe, Fe5+ site, charge-ordered state, approximate, neutron diffraction).", "Measured on Sr2La(FeO3)3 (P-3c1): ordered moment 3.28 μB (for Fe, 5 K, neutron powder diffraction)."], "structure": {"cell": {"a": 5.478, "c": 6.712}, "sites": [["Sr", "2d", "1/3", "2/3", 0.3353], ["La", "1a", 0, 0, 0], ["Fe", "1b", 0, 0, 0.5], ["Fe", "2d", "1/3", "2/3", 0.8296], ["O", "3e", 0.5, 0, 0], ["O", "6i", 0.1655, 0.8345, 0.675]], "relaxed_in": "r²SCAN+U (U = 2.5 eV on Fe)", "starting_structure": "a calculated one from the Materials Project"}, "ground_state": {"method": "r²SCAN+U", "program": "dft", "energy_above_hull_meV_per_atom": 2, "band_gap_eV": 0.22, "magnetic_order": "antiferromagnetic", "kind_of_order_is_decided_in_this_method": false}, "notes_on_the_results": {"notes": ["The remaining notes are on the crystal's structure and ground state.", "The magnetic order is undecided, since a last start reached a state below the one that is given, and no other orders were tried there.", "Relaxed from bonds that are long and short in turn from ion to ion, which the starting structure's symmetry forbids, the crystal reaches a state with opposed spins that lies 15.6 meV per Fe below the state that is given, with a gap of about 0.3 eV. That shifts atoms by up to 0.21 Å, and the gain includes any tilts or other moves that come with it. So it would distort, and the values are the undistorted crystal's.", "In its magnetic order, a distortion shifts atoms by up to 0.04 Å, which is averaged out in the structure that is given."]}, "run_times": {"this_property": ["HSE06 single point with band energies, 2 runs (30 atoms, 36 k-points, spin-polarised): 2.8 min (bands at 4 k-points) and 5.2 min (bands at 9 k-points) on 16 vCPUs (AMD EPYC).", "PBEsol+U single point (30 atoms, 9 k-points, spin-polarised): 13 s on 4 vCPUs (AMD EPYC).", "HSE06 single point (30 atoms, 36 k-points, spin-polarised): 4.0 min on 16 vCPUs (AMD EPYC).", "Together these used 3.2 vCPU-hours."]}}